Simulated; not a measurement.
{"formula": "BaBi15Ti12O48", "space_group": "P1", "property": "relaxed structure and formation energy", "method": {"name": "r²SCAN", "program": "dft", "known_error": "On oxides and halides in our tests, it missed measured formation enthalpies by 0.07 eV per atom and volumes by 1% on average. Its competing phases and elements may have used any of our builds. Put on one zero, their energies agreed within 0.13 meV per atom in nine of ten, but about one magnetic run in fifty ended in another state."}, "notes": ["A learned potential took the relaxation's first steps, and DFT finished it. No distortion of lower symmetry was looked for, except any that an order of spins or orbitals brings, so the crystal may be unstable against one.", "The values with spin–orbit coupling rest on a further run, with no atom moved and the spins started along c. All the others leave it out. In our tests on four compounds of Pb, formation energies lay 0.12 eV per atom below measured enthalpies on average without the coupling, and 0.03 below with it.", "The hull is built from a list of measured and predicted phases of these elements, in the same method. Most of those were relaxed by a learned potential and then loosely by DFT, which in a few left the potential's cell as it was.", "In our tests the cohesive energies of 22 transition metals missed by 0.4 eV per atom on average, and a compound carries its elements' errors in proportion.", "Without spin–orbit coupling, which lowers free atoms of Tl, Pb, Bi and Po, the cohesive energy is too high.", "A label such as Bi1 counts that element's sites, in the structure's order.", "Our list of phases has no other structure of this formula, so none was compared.", "r²SCAN can choose the wrong magnetic order, or give one to a crystal that really has none."], "caution": "Some of these results are doubtful; see the notes after them.", "structure": {"cell": {"a": 5.438, "b": 10.777, "c": 17.06, "alpha": 90.11, "beta": 80.94, "gamma": 89.98}, "sites": [["Ba", "1a", -0.0078, -0.0015, 0.0014], ["Bi", "1a", 0.088, 0.0048, 0.7449], ["Bi", "1a", 0.1002, 0.5088, 0.7423], ["Bi", "1a", 0.2031, 0.0143, 0.4614], ["Bi", "1a", 0.2086, 0.5132, 0.4608], ["Bi", "1a", 0.2955, 0.2599, 0.3078], ["Bi", "1a", 0.2938, 0.7606, 0.3098], ["Bi", "1a", 0.4439, 0.7427, 0.0196], ["Bi", "1a", 0.4472, 0.2393, 0.0188], ["Bi", "1a", 0.5956, 0.2483, 0.7453], ["Bi", "1a", 0.5959, 0.7547, 0.746], ["Bi", "1a", 0.7037, 0.741, 0.4619], ["Bi", "1a", 0.7081, 0.2426, 0.46], ["Bi", "1a", 0.7934, 0.9942, 0.3097], ["Bi", "1a", 0.7967, 0.4943, 0.3083], ["Bi", "1a", 0.9464, 0.508, 0.0154], ["Ti", "1a", 0.0738, 0.2593, 0.8742], ["Ti", "1a", 0.0746, 0.7549, 0.8669], ["Ti", "1a", 0.2035, 0.2546, 0.6198], ["Ti", "1a", 0.2003, 0.7584, 0.6218], ["Ti", "1a", 0.4268, 0.4976, 0.1384], ["Ti", "1a", 0.4311, 0.9994, 0.1422], ["Ti", "1a", 0.5652, 0.0018, 0.8711], ["Ti", "1a", 0.5806, 0.4959, 0.8696], ["Ti", "1a", 0.6951, 0.0013, 0.6217], ["Ti", "1a", 0.707, 0.4966, 0.6214], ["Ti", "1a", 0.9207, 0.759, 0.1421], ["Ti", "1a", 0.9216, 0.2512, 0.1384], ["O", "1a", 0.0145, 0.9025, 0.6226], ["O", "1a", 0.0272, 0.4061, 0.6225], ["O", "1a", 0.0262, 0.1314, 0.3806], ["O", "1a", 0.0244, 0.8821, 0.3823], ["O", "1a", 0.0281, 0.6309, 0.3815], ["O", "1a", 0.0256, 0.3815, 0.3806], ["O", "1a", 0.0628, 0.7233, 0.9785], ["O", "1a", 0.0653, 0.2379, 0.9837], ["O", "1a", 0.1779, 0.3003, 0.753], ["O", "1a", 0.1831, 0.7912, 0.7488], ["O", "1a", 0.197, 0.8753, 0.1094], ["O", "1a", 0.202, 0.3805, 0.1043], ["O", "1a", 0.2076, 0.1356, 0.1159], ["O", "1a", 0.2149, 0.6334, 0.1126], ["O", "1a", 0.2639, 0.2228, 0.5155], ["O", "1a", 0.2688, 0.7176, 0.5178], ["O", "1a", 0.3257, 0.1125, 0.8451], ["O", "1a", 0.3367, 0.6051, 0.8389], ["O", "1a", 0.386, 0.8533, 0.8762], ["O", "1a", 0.3749, 0.9889, 0.2447], ["O", "1a", 0.3818, 0.4851, 0.2407], ["O", "1a", 0.4028, 0.3529, 0.8788], ["O", "1a", 0.423, 0.1132, 0.6538], ["O", "1a", 0.4263, 0.6063, 0.6585], ["O", "1a", 0.5237, 0.3503, 0.6243], ["O", "1a", 0.5184, 0.8507, 0.6219], ["O", "1a", 0.5072, 0.033, 0.9799], ["O", "1a", 0.5269, 0.1242, 0.3809], ["O", "1a", 0.5275, 0.6233, 0.3812], ["O", "1a", 0.5238, 0.8732, 0.3825], ["O", "1a", 0.5258, 0.3735, 0.3802], ["O", "1a", 0.5561, 0.5407, 0.9798], ["O", "1a", 0.6751, 0.9716, 0.7486], ["O", "1a", 0.6972, 0.4599, 0.7513], ["O", "1a", 0.6864, 0.8733, 0.1135], ["O", "1a", 0.69, 0.1286, 0.1194], ["O", "1a", 0.7046, 0.3804, 0.1014], ["O", "1a", 0.7154, 0.6221, 0.1119], ["O", "1a", 0.7641, 0.535, 0.5177], ["O", "1a", 0.7666, 0.0371, 0.5171], ["O", "1a", 0.8331, 0.1447, 0.8526], ["O", "1a", 0.8433, 0.6398, 0.8404], ["O", "1a", 0.8776, 0.8934, 0.8735], ["O", "1a", 0.8786, 0.7647, 0.2447], ["O", "1a", 0.8945, 0.4056, 0.8841], ["O", "1a", 0.8799, 0.2704, 0.2407], ["O", "1a", 0.9293, 0.1464, 0.6541], ["O", "1a", 0.9316, 0.6417, 0.6566]], "relaxed_in": "r²SCAN", "before_relaxation": {"source": "a guess, made by putting other elements into another crystal's structure, and relaxing or resizing it with learned potentials", "space_group": "P1", "cell": {"a": 5.485, "b": 10.854, "c": 16.875, "alpha": 89.97, "beta": 80.71, "gamma": 89.85}, "sites": [["Ba", "1a", 0, 0, 0], ["Bi", "1a", 0.0866, 0.0041, 0.7442], ["Bi", "1a", 0.0939, 0.5033, 0.7443], ["Bi", "1a", 0.1982, 0.0165, 0.4613], ["Bi", "1a", 0.2012, 0.514, 0.4599], ["Bi", "1a", 0.2871, 0.2621, 0.3046], ["Bi", "1a", 0.2869, 0.7632, 0.307], ["Bi", "1a", 0.4475, 0.7456, 0.0162], ["Bi", "1a", 0.4498, 0.2436, 0.0139], ["Bi", "1a", 0.5862, 0.2501, 0.747], ["Bi", "1a", 0.5926, 0.754, 0.7457], ["Bi", "1a", 0.6983, 0.7374, 0.4612], ["Bi", "1a", 0.6999, 0.2404, 0.46], ["Bi", "1a", 0.7881, 0.992, 0.308], ["Bi", "1a", 0.7885, 0.4917, 0.3053], ["Bi", "1a", 0.9545, 0.5054, 0.0127], ["Ti", "1a", 0.0694, 0.2577, 0.8737], ["Ti", "1a", 0.0688, 0.7531, 0.869], ["Ti", "1a", 0.1953, 0.2551, 0.6227], ["Ti", "1a", 0.1956, 0.7543, 0.6234], ["Ti", "1a", 0.4386, 0.4984, 0.1342], ["Ti", "1a", 0.4395, 0.9995, 0.138], ["Ti", "1a", 0.5642, 0.0006, 0.8739], ["Ti", "1a", 0.5735, 0.5004, 0.871], ["Ti", "1a", 0.6919, 0.0013, 0.6236], ["Ti", "1a", 0.6964, 0.4999, 0.6235], ["Ti", "1a", 0.9289, 0.757, 0.1381], ["Ti", "1a", 0.9297, 0.2497, 0.1347], ["O", "1a", 0.0131, 0.9012, 0.6258], ["O", "1a", 0.015, 0.4019, 0.6247], ["O", "1a", 0.024, 0.1328, 0.3797], ["O", "1a", 0.0244, 0.884, 0.3812], ["O", "1a", 0.0259, 0.6324, 0.3805], ["O", "1a", 0.0265, 0.3834, 0.3789], ["O", "1a", 0.0608, 0.724, 0.9834], ["O", "1a", 0.0658, 0.2379, 0.9865], ["O", "1a", 0.1782, 0.2897, 0.7547], ["O", "1a", 0.1847, 0.789, 0.7513], ["O", "1a", 0.2059, 0.8759, 0.1057], ["O", "1a", 0.2134, 0.3826, 0.1], ["O", "1a", 0.2197, 0.1372, 0.1172], ["O", "1a", 0.2346, 0.6366, 0.1155], ["O", "1a", 0.2652, 0.2219, 0.5169], ["O", "1a", 0.2673, 0.7179, 0.5179], ["O", "1a", 0.3319, 0.1144, 0.8496], ["O", "1a", 0.3431, 0.6135, 0.8475], ["O", "1a", 0.3764, 0.859, 0.8808], ["O", "1a", 0.3802, 0.9821, 0.2416], ["O", "1a", 0.395, 0.478, 0.238], ["O", "1a", 0.3983, 0.3561, 0.882], ["O", "1a", 0.4264, 0.1145, 0.6553], ["O", "1a", 0.4342, 0.6147, 0.6567], ["O", "1a", 0.5113, 0.3551, 0.6271], ["O", "1a", 0.5137, 0.8557, 0.6242], ["O", "1a", 0.5154, 0.0309, 0.9844], ["O", "1a", 0.525, 0.122, 0.3806], ["O", "1a", 0.525, 0.6208, 0.3804], ["O", "1a", 0.5246, 0.8706, 0.3809], ["O", "1a", 0.5259, 0.3706, 0.3784], ["O", "1a", 0.5623, 0.5372, 0.9845], ["O", "1a", 0.6771, 0.9722, 0.7509], ["O", "1a", 0.685, 0.4637, 0.7532], ["O", "1a", 0.6924, 0.8687, 0.1094], ["O", "1a", 0.7051, 0.1238, 0.1242], ["O", "1a", 0.7131, 0.3755, 0.0971], ["O", "1a", 0.7373, 0.6144, 0.1167], ["O", "1a", 0.7649, 0.5336, 0.5176], ["O", "1a", 0.7687, 0.0378, 0.5177], ["O", "1a", 0.8348, 0.1429, 0.8565], ["O", "1a", 0.8428, 0.6395, 0.8461], ["O", "1a", 0.8728, 0.8912, 0.8756], ["O", "1a", 0.891, 0.7708, 0.242], ["O", "1a", 0.8938, 0.4033, 0.884], ["O", "1a", 0.8963, 0.2777, 0.2382], ["O", "1a", 0.9306, 0.1437, 0.6559], ["O", "1a", 0.9314, 0.6422, 0.6561]]}}, "values": {"formation_energy_eV_per_atom": -2.327, "energy_above_hull_meV_per_atom": 11, "cohesive_energy_eV_per_atom": 5.34, "band_gap_eV": 0.22, "density_g_per_cm3": 7.76, "volume_Å3_per_atom": 12.99, "magnetic_order": "antiferromagnetic", "kind_of_order_is_decided_in_this_method": false, "net_moment_μB_per_formula_unit": 0.0, "formation_energy_with_spin_orbit_eV_per_atom": -2.23, "band_gap_with_spin_orbit_eV": 0.23, "dimensions_of_bonding": 3, "is_polar": true, "nearest_neighbours_Å": {"Ti–O": 1.73, "Bi–O": 2.19, "Ba–O": 2.62}, "neighbours": {"Ba": "12 O at 2.62 to 3.23 Å [distorted BaO₁₂ cuboctahedron]", "Bi1, Bi9 and Bi10": "8 O at 2.26 to 2.65 Å [more O from 3.01 Å]", "Bi2": "8 O at 2.24 to 2.74 Å [1 more O at 3.08 Å]", "Bi3, Bi4 and Bi11": "7 O (6 at 2.20 to 2.54 and 1 at 3.00 to 3.03 Å) [2 more O at 3.30 to 3.38 Å]", "Bi5, Bi6 and Bi14": "6 O at 2.19 to 2.71 Å [more O from 3.12 Å]", "Bi7 and Bi8": "7 O at 2.20 to 2.79 Å [more O from 3.21 Å]", "Bi12": "6 O at 2.20 to 2.52 Å", "Bi13": "6 O (4 at 2.20 to 2.39 and 2 at 2.68 to 2.72 Å) [2 more O at 3.18 to 3.21 Å]", "Bi15": "8 O at 2.27 to 3.01 Å [1 more O at 3.29 Å]", "Ti1, Ti2, Ti4, Ti7, Ti9 and Ti10": "6 O at 1.80 to 2.24 Å [TiO₆ octahedron, uneven bonds, angles 77 to 104°]", "Ti3": "6 O at 1.79 to 2.31 Å [TiO₆ octahedron, uneven bonds, angles 77 to 102°]", "Ti5 and Ti12": "6 O (5 at 1.73 to 2.08 and 1 at 2.63 to 2.73 Å)", "Ti6": "5 O (1 at 1.73 and 4 at 1.95 to 2.00 Å) [TiO₅ square pyramid]", "Ti8": "6 O at 1.81 to 2.12 Å [TiO₆ octahedron, uneven bonds, angles 79 to 100°]", "Ti11": "5 O at 1.73 to 2.09 Å [TiO₅ square pyramid; 1 more O at 2.80 Å]", "O1, O2, O14 and O26": "2 Ti at 1.85 to 2.09 Å and 2 Bi (1 at 2.20 to 2.45 and 1 at 2.73 to 3.03 Å)", "O3, O4, O5, O6, O28, O29, O30 and O31": "4 Bi at 2.19 to 2.54 Å", "O7": "1 Ti at 1.93 Å, 2 Bi at 2.30 and 2.46 Å and 1 Ba at 3.01 Å", "O8": "2 Ti at 1.88 and 2.63 Å, 2 Bi at 2.25 and 3.01 Å and 1 Ba at 2.62 Å", "O9, O10, O23, O33, O34 and O48": "2 Ti at 1.92 to 2.31 Å and 2 Bi at 2.24 to 2.50 Å", "O11 and O13": "2 Ti at 1.97 to 2.00 Å (147 to 155° apart), 1 Bi at 2.24 to 2.35 Å and 1 Ba at 2.66 to 2.84 Å", "O12 and O45": "2 Ti at 1.85 to 2.08 Å (147 to 148° apart) and 2 Bi at 2.37 to 2.74 Å", "O15, O16, O20, O21, O39, O40, O44 and O46": "1 Ti at 1.73 to 1.81 Å and 2 Bi at 2.42 to 2.72 Å", "O17": "2 Ti at 1.87 and 2.10 Å (151° apart), 2 Bi at 2.53 and 2.57 Å and 1 Ba at 3.23 Å", "O18, O22, O24, O41, O42 and O47": "2 Ti (1 at 1.81 to 1.96 and 1 at 2.07 to 2.20 Å) and 2 Bi at 2.35 to 2.73 Å", "O19": "2 Ti at 1.87 and 2.03 Å (152° apart), 2 Bi at 2.56 and 2.79 Å and 1 Ba at 3.18 Å", "O25": "2 Ti at 1.86 and 2.04 Å (152° apart) and 1 Bi at 2.43 Å", "O27": "1 Ti at 1.86 Å, 1 Bi at 2.33 Å (Ti–O–Bi 117°) and 2 Ba at 2.74 and 2.79 Å", "O32": "2 Ti at 1.92 and 2.73 Å and 2 Bi at 2.32 and 2.33 Å", "O35 and O36": "2 Ti at 1.89 to 1.98 Å (151 to 159° apart), 1 Bi at 2.61 to 2.64 Å and 1 Ba at 2.69 to 2.77 Å", "O37 and O38": "2 Ti at 1.97 to 2.06 Å (143 to 151° apart) and 2 Bi (1 at 2.27 to 2.28 and 1 at 2.62 to 2.66 Å)", "O43": "2 Ti at 1.83 and 2.07 Å (159° apart), 1 Bi at 2.60 Å and 1 Ba at 2.62 Å"}, "shortest_distances_of_other_pairs_Å": {"Bi–Ti": 3.2, "Ba–Ti": 3.46, "Ba–Bi": 3.63, "Bi–Bi": 3.65, "Ti–Ti": 3.71}, "lowest_mixture_of_other_formulas": [{"formula": "Bi4Ti3O12", "space_group": "Aea2", "share_of_atoms": 0.875, "formation_energy_eV_per_atom": -2.29, "structure_is_from": "the Materials Project"}, {"formula": "BaTiO3", "space_group": "R3m", "share_of_atoms": 0.051, "formation_energy_eV_per_atom": -3.408, "structure_is_from": "the Materials Project"}, {"formula": "BiO2", "space_group": "C2/c", "share_of_atoms": 0.04, "formation_energy_eV_per_atom": -1.1, "structure_is_from": "the Materials Project"}, {"formula": "Ba4Ti13O30", "space_group": "Cmce", "share_of_atoms": 0.034, "formation_energy_eV_per_atom": -3.389, "structure_is_from": "the Materials Project"}], "energy_above_that_mixture_meV_per_atom": 11}, "notes_on_the_results": {"notes": ["Through its 12 O, Ba shares faces with 3 Bi and 5 Ti, edges with 1 Bi and 3 Ti, and corners with 2 Ba and 6 Bi. Through its 6 to 8 O, each Bi shares faces with 0 to 1 Ba and 0 to 2 Ti, edges with 0 to 1 Ba, 1 to 6 Bi and 0 to 4 Ti, and corners with 0 to 2 Ba, 1 to 4 Bi and 1 to 2 Ti. Through its 5 to 6 O, each Ti shares faces with 0 to 2 Ba and 0 to 2 Bi, edges with 0 to 2 Ba and 1 to 4 Bi, and corners with 1 to 4 Bi and 4 to 6 Ti (Ti–O–Ti 143 to 161°).", "The formation energy is relative to bcc Ba, rhombohedral Bi, ω-Ti (lower in r²SCAN than its usual form) and O₂ molecules.", "The relaxed crystal is itself among the listed phases, one built by analogy with a form of NdBi₁₅Ti₁₂O₄₈.", "The magnetic order is undecided, since the lowest states are too close to rank with confidence.", "The gap depends on the order: in r²SCAN and on the same k-points, another state, with a net moment of 1.0 μB per formula unit, has a gap that is 0.08 eV narrower.", "Whether the band gap is direct is left open, since the calculated cell, of 152 atoms, is nearly 4 copies of a smaller one, whose bands it folds together.", "Spin–orbit coupling changes the gap by at most a third, and on average narrows the direct gaps by under a third of the least one, so the bands are taken not to be inverted by it. Its band edges weren't searched for again with spin–orbit coupling, so its gap with that may be too wide.", "In r²SCAN, a gap as narrow as this crystal's is often half the real one, or less."]}, "run_times": {"relaxation_and_ground_state": ["The learned potential PET-MAD, first guess at the structure, which DFT may not use (76 atoms): 31 s on 4 vCPUs (Intel Xeon).", "r²SCAN single point, 16 runs: from 40 s (76 atoms, 18 k-points, light settings) to 4.2 min (76 atoms, 48 k-points, spin-polarised) on 16 vCPUs, summing to 31 min.", "r²SCAN relaxation, 3 runs (spin-polarised): from 4.4 min (76 atoms, 42 k-points, 2 steps) to 17 min (76 atoms, 42 k-points, 18 steps) on 16 vCPUs (Intel Xeon), summing to 29 min.", "r²SCAN single point with band energies, 3 runs (152 atoms, spin-polarised): from 4.9 min (12 k-points, bands at 18 k-points) to 30 min (21 k-points, bands at 59 k-points) on 16 vCPUs, summing to 62 min.", "r²SCAN+SOC single point with band energies (152 atoms, 12 k-points, bands at 18 k-points): 24 min on 32 vCPUs (Intel Xeon).", "Together these used 45 vCPU-hours."]}}